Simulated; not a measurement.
{"formula": "MgCrSiO5", "space_group": "C2/c", "property": "orbital make-up of the electronic states", "method": {"name": "r²SCAN+U (U = 1 eV on Cr), with Löwdin's projections of the states", "program": "our DFT code", "known_error": "In our tests on eleven compounds of Cr to Ni, VASP's U, which acts on other orbitals than our DFT code's, gave the d states 1 to 9 points more of the valence edge, in one made the lowest empty state another band's, and moved the d states' centre up by up to 0.4 eV and the anion's p down by up to 0.6 in the five where those were compared, while another choice of orbitals often changes a share by 10 to 60% of itself."}, "notes": ["Our DFT code projects the states on free atoms' orbitals, made orthogonal by Löwdin's method, and our own script averages over energy, so counts and shares are approximate.", "A shell's centre is the mean energy of the middle 80% of its filled states, over all its element's atoms, and its marks are the means around their 10% and 90% points. Its count includes its share of the bonds, so a formally empty shell has one too.", "What a shell has below the lowest energy that is counted, as in the 2s bands of N, O and F, is left out, so its count can be short.", "Energies are from the valence-band top, and states are counted down to −12 eV. A shell may have gaps between its marks, so its centre is a mean and needn't be a level. Weight in a distant band can pull a mark far out, and the centre too.", "The U lowers the filled states of the shell that it acts on and raises the empty ones, so these figures depend on its size.", "The shares of the highest filled and the lowest empty state are means over any states that are degenerate with them. Those within 0.3 eV can differ, since a flatter band nearby can outweigh that state.", "The rest of the states lies in shells that aren't named, such as most elements' outer s, or in no orbital, as between the atoms. Most metals' empty p shells aren't projected on, so their neighbours' counts and shares take in part of that weight.", "The remaining notes are on the crystal's structure and ground state.", "r²SCAN+U can choose the wrong magnetic order, or give one to a crystal that really has none."], "caution": "The crystal's structure or ground state is in some doubt; see the notes after the results.", "values": {"filled_shells": {"Cr 3d": {"electrons_per_atom": 3.9, "centre_eV": -3.11, "lower_mark_eV": -5.8, "upper_mark_eV": -0.4}, "Si 3p": {"electrons_per_atom": 0.9, "centre_eV": -4.86, "lower_mark_eV": -6.0, "upper_mark_eV": -2.4}, "O 2p": {"electrons_per_atom": 5.1, "centre_eV": -3.27, "lower_mark_eV": -6.0, "upper_mark_eV": -1.2}}, "shares_within_0.3_eV_of_the_valence_band_top_percent": {"O 2p": 49, "Cr 3d": 46, "the rest": 5}, "shares_within_0.3_eV_of_the_conduction_band_bottom_percent": {"Cr 3d": 68, "O 2p": 28, "Si 3p": 1, "the rest": 3}, "shares_of_the_highest_filled_state_percent": {"O 2p": 53, "Cr 3d": 42, "the rest": 4}, "shares_of_the_lowest_empty_state_percent": {"Cr 3d": 76, "O 2p": 20, "the rest": 4}}, "structure": {"cell": {"a": 6.296, "b": 8.314, "c": 6.816, "beta": 114.25}, "sites": [["Mg", "4e", 0, 0.3288, 0.25], ["Cr", "4a", 0, 0, 0], ["Si", "4e", 0, 0.6787, 0.25], ["O", "4e", 0, 0.0837, 0.25], ["O", "8f", 0.1219, 0.2124, 0.6275], ["O", "8f", 0.181, 0.4484, 0.9172]], "relaxed_in": "r²SCAN+U (U = 1 eV on Cr)", "starting_structure": "a calculated one from the Alexandria database"}, "ground_state": {"method": "r²SCAN+U", "program": "our DFT code", "energy_above_hull_meV_per_atom": 97, "magnetic_order": "antiferromagnetic", "kind_of_order_is_decided_in_this_method": false}, "notes_on_the_results": {"notes": ["The remaining notes are on the crystal's structure and ground state.", "The magnetic order is undecided, since the lowest states are too close to rank with confidence.", "The gap depends on the order: in r²SCAN+U and on the same k-points, another state, with a net moment of 2.0 μB per formula unit, has a gap that is 0.13 eV narrower.", "The electrons with a U may settle in several states, and this is the lowest that a search found in this cell.", "In our tests on oxides of tetravalent or pentavalent Cr, so narrow a gap in r²SCAN with a U was typically a quarter of HSE06's. So it may be several times too narrow, though the only one that we could set against measurement was too wide."]}, "run_times": {"this_property": ["Our DFT code, r²SCAN+U single point with density of states (32 atoms, 100 k-points, 630-point k-mesh for the density of states, spin-polarised): 2.9 min on 16 vCPUs (AMD EPYC)."]}}